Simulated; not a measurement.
{"formula": "BaGa4O7", "space_group": "C2/c", "property": "electronic permittivity and Born charges", "method": {"name": "HSE06 perturbation theory, with the ions held, on the structure from r²SCAN", "program": "dft", "known_error": "In our tests of HSE06 on 19 crystals without moments, the electronic permittivity was typically 2% from the measured one, and at worst 35% too low."}, "notes": ["Those differ slightly, which adds to the error of any difference between the runs, and can by itself fail a check.", "The indices and the reflectance, at normal incidence, hold well below the gap and above the vibrations, and the polarisability is by Clausius and Mossotti's relation. A single permittivity is a mean over directions, and the single index and the reflectance follow from the mean electronic permittivity. The principal indices are listed lowest first, and the birefringence is their spread.", "Tensors have x along a and y in the plane of a and b, and a Born tensor is that of the atom at its site's listed position, with a row for each direction of the field. An element's sites are numbered in the structure's order.", "The structure's stability wasn't tested in HSE06.", "The remaining notes are on the crystal's structure and ground state.", "The gap in r²SCAN is typically 20 to 30% too narrow, by our tests."], "caution": "Some of these results are doubtful; see the notes after them.", "values": {"electronic_permittivity": 3.0, "refractive_index": 1.73, "principal_refractive_indices": [1.712, 1.733, 1.751], "birefringence": 0.039, "reflectance_below_the_gap": 0.072, "electronic_polarisability_Å3_per_formula_unit": 17.2, "electronic_permittivity_tensor": [[2.95, 0, 0.05], [0, 3.0, 0], [0.05, 0, 3.05]], "born_charges_e": [{"site": "Ba", "mean": 2.63, "tensor": [[2.4, 0, 0.14], [0, 2.73, 0], [0.18, 0, 2.75]]}, {"site": "Ga1", "mean": 2.8, "tensor": [[2.78, -0.1, -0.01], [-0.02, 2.75, 0.16], [-0.05, -0.17, 2.86]]}, {"site": "Ga2", "mean": 2.75, "tensor": [[2.68, -0.23, 0.08], [-0.12, 2.73, -0.28], [0.09, -0.01, 2.84]]}, {"site": "O1", "mean": -1.94, "tensor": [[-2.46, 0, -0.16], [0, -1.86, 0], [-0.14, 0, -1.49]]}, {"site": "O2", "mean": -1.98, "tensor": [[-1.81, 0.02, 0.33], [0.04, -1.77, 0.31], [0.3, 0.35, -2.35]]}, {"site": "O3", "mean": -1.93, "tensor": [[-1.32, 0.24, -0.24], [0.27, -2.69, -0.04], [-0.24, -0.05, -1.77]]}, {"site": "O4", "mean": -1.99, "tensor": [[-2.3, 0.41, -0.15], [0.35, -1.45, -0.31], [-0.12, -0.25, -2.21]]}]}, "structure": {"cell": {"a": 13.663, "b": 9.41, "c": 5.786, "beta": 104.59}, "sites": [["Ba", "4e", 0, 0.1914, 0.25], ["Ga", "8f", 0.1211, 0.4362, 0.7788], ["Ga", "8f", 0.1736, 0.0871, 0.7945], ["O", "4e", 0, 0.4774, 0.25], ["O", "8f", 0.1221, 0.0367, 0.0458], ["O", "8f", 0.1274, 0.2585, 0.6693], ["O", "8f", 0.1861, 0.4401, 0.1078]], "relaxed_in": "r²SCAN", "starting_structure": "a calculated one from the Materials Project"}, "ground_state": {"method": "r²SCAN", "program": "dft", "energy_above_hull_meV_per_atom": 23, "magnetic_order": "none"}, "notes_on_the_results": {"notes": ["The field's k-mesh was a little too coarse. So HSE06's response is corrected by two thirds of the change that r²SCAN shows from that mesh to a converged one, since HSE06's electronic permittivity changed by about that share in our tests. Uncorrected, the mean electronic permittivity is 2.98.", "The remaining notes are on the crystal's structure and ground state.", "The crystal lies 23 meV per atom above another structure of this formula, one built by analogy with a form of BaFe₄O₇, in space group P6_3/m."]}, "run_times": {"this_property": ["HSE06 single point (24 atoms, 9 k-points): 15 s on 16 vCPUs (AMD EPYC).", "HSE06 DFPT permittivity and Born charges with their ground state (24 atoms, 9 k-points): 15 min on 16 vCPUs (AMD EPYC).", "r²SCAN DFPT permittivity and Born charges with their ground state (24 atoms, 9 k-points): 58 s on 16 vCPUs (AMD EPYC).", "r²SCAN DFPT permittivity and Born charges with their ground state (24 atoms, 30 k-points, further k-points of its own for the field's response): 24 s on 16 vCPUs (AMD EPYC).", "Together these used 4.4 vCPU-hours."]}}